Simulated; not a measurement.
{"formula": "Ca3IrGa3Ge2", "space_group": "P-62m", "property": "plasma frequency and Fermi velocity", "method": {"name": "r²SCAN", "program": "The DFT code and BoltzTraP2 26.3.1", "known_error": "In our tests on 28 metals, its plasma frequencies missed the measured ones by 13% in the median and were mostly too high, most of all in the magnets Fe and FeSn, at 1.7 and 2.6 times the measured."}, "notes": ["BoltzTraP2 interpolated the bands from 231 irreducible k-points. The sums over the Fermi surface are at 300 K, without spin–orbit coupling. The plasma frequency is Drude's, unscreened. All electrons are taken to have one mean free path λ, which isn't calculated. Correlations that make electrons heavier are left out."], "structure": {"cell": {"a": 6.935, "c": 4.322}, "sites": [["Ca", "3f", 0.4213, 0, 0], ["Ir", "1a", 0, 0, 0], ["Ga", "3g", 0.7706, 0, 0.5], ["Ge", "2d", "1/3", "2/3", 0.5]], "relaxed_in": "r²SCAN", "starting_structure": "a calculated one from the Alexandria database"}, "values": {"plasma_frequency_eV": 3.75, "rms_fermi_velocity_1e5_m_per_s": 3.99, "resistivity_times_mean_free_path_1e-16_ohm_m2": 16.9, "lowest_plasma_frequency_eV": 3.06, "highest_plasma_frequency_eV": 4.05, "resistivity_times_mean_free_path_along_best_axis_1e-16_ohm_m2": 15.6, "resistivity_times_mean_free_path_along_worst_axis_1e-16_ohm_m2": 20.2}, "ground_state": {"method": "r²SCAN", "program": "dft", "energy_above_hull_meV_per_atom": 48, "magnetic_order": "none"}, "notes_on_the_results": {"notes": ["The plasma frequency is 4.05 eV in the ab plane and 3.06 along c, with a root mean square of 3.75. On their own k-mesh, these sums have 0.67 states per eV and atom at the Fermi level.", "The resistivity times λ is 15.6 × 10⁻¹⁶ Ω m² in the ab plane and 20.2 along c, with a harmonic mean of 16.9."]}, "run_times": {"this_property": ["r²SCAN single point with band energies, 2 runs (9 atoms, 324 k-points): 23 s (bands at 48 k-points) and 35 s (bands at 112 k-points) on 4 vCPUs (AMD EPYC).", "r²SCAN single point with band energies, 3 runs (9 atoms, 324 k-points): from 12 s to 23 s (both of those: bands at 320 k-points) on 16 vCPUs (AMD EPYC), summing to 49 s.", "BoltzTraP2, band interpolation and Boltzmann transport, 3 runs (9 atoms): from 7 s (5 bands, 231 irreducible k-points) to 8 s (5 bands, 112 irreducible k-points) on 4 vCPUs (AMD EPYC), summing to 23 s.", "Together these used 18 vCPU-minutes."]}}